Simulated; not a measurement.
{"formula": "C4H4BrCu3N6", "space_group": "P-1", "property": "orbital make-up of the electronic states", "method": {"name": "r²SCAN+rVV10, with Löwdin's projections of the states", "program": "our DFT code", "known_error": "In our tests on 61 crystals, our DFT code and VASP agreed within 0.05 eV on a centre and 1 point on a share nine times in ten, but another choice of orbitals often changes a share by 10 to 60% of itself, and typically moves a centre by 0.1 eV, or by 0.3 for an early metal's d and 0.7 for a metal's p."}, "notes": ["Our DFT code projects the states on free atoms' orbitals, made orthogonal by Löwdin's method, and our own script averages over energy, so counts and shares are approximate.", "A shell's centre is the mean energy of the middle 80% of its filled states, over all its element's atoms, and its marks are the means around their 10% and 90% points. Its count includes its share of the bonds, so a formally empty shell has one too.", "Energies are from the valence-band top, and states are counted down to −12 eV. A shell may have gaps between its marks, so its centre is a mean and needn't be a level. Weight in a distant band can pull a mark far out, and the centre too.", "The shares of the highest filled and the lowest empty state are means over any states that are degenerate with them. Those within 0.3 eV can differ, since a flatter band nearby can outweigh that state.", "The rest of the states lies in shells that aren't named, such as most elements' outer s, or in no orbital, as between the atoms. Most metals' empty p shells aren't projected on, so their neighbours' counts and shares take in part of that weight.", "These states are calculated without spin–orbit coupling, which would split Br 4p.", "The remaining notes are on the crystal's structure and ground state.", "r²SCAN binds monovalent Cu in halides too weakly against divalent Cu and the metal, by 0.3 to 0.5 eV for each Cu atom in our tests against measurement. So it makes the real CuCl, CuBr and CuI unstable, and halides with less Cu too stable.", "r²SCAN+rVV10 puts Cu's and Ag's filled d levels too high, so such a compound's gap is typically 0.6 to 1.1 eV too narrow, and can close."], "caution": "Some of these results are doubtful; see the notes after them.", "values": {"filled_shells": {"Cu 3d": {"electrons_per_atom": 9.7, "centre_eV": -1.6, "lower_mark_eV": -3.2, "upper_mark_eV": -0.8}, "C 2p": {"electrons_per_atom": 2.1, "centre_eV": -6.34, "lower_mark_eV": -9.8, "upper_mark_eV": -2.5}, "N 2p": {"electrons_per_atom": 3.1, "centre_eV": -5.87, "lower_mark_eV": -9.0, "upper_mark_eV": -3.1}, "H 1s": {"electrons_per_atom": 0.6, "centre_eV": -7.8, "lower_mark_eV": -10.3, "upper_mark_eV": -6.6}, "Br 4p": {"electrons_per_atom": 5.7, "centre_eV": -2.84, "lower_mark_eV": -3.9, "upper_mark_eV": -0.8}}, "shares_within_0.3_eV_of_the_valence_band_top_percent": {"Cu 3d": 65, "Br 4p": 14, "N 2p": 8, "C 2p": 1, "the rest": 11}, "shares_within_0.3_eV_of_the_conduction_band_bottom_percent": {"N 2p": 35, "C 2p": 33, "Cu 3d": 3, "the rest": 28}, "shares_of_the_highest_filled_state_percent": {"Cu 3d": 65, "Br 4p": 15, "N 2p": 9, "C 2p": 1, "the rest": 10}, "shares_of_the_lowest_empty_state_percent": {"N 2p": 31, "C 2p": 30, "Cu 3d": 4, "the rest": 35}}, "structure": {"cell": {"a": 7.162, "b": 8.592, "c": 14.029, "alpha": 85.28, "beta": 83.91, "gamma": 81.84}, "sites": [["Cu", "2i", 0.0342, 0.1492, 0.1931], ["Cu", "2i", 0.139, 0.0911, 0.6855], ["Cu", "2i", 0.2083, 0.4069, 0.0716], ["Cu", "2i", 0.2996, 0.5121, 0.4769], ["Cu", "2i", 0.3192, 0.9303, 0.2885], ["Cu", "2i", 0.3845, 0.8639, 0.84], ["C", "2i", 0.0062, 0.6473, 0.191], ["C", "2i", 0.1101, 0.6537, 0.6434], ["C", "2i", 0.2018, 0.9632, 0.0255], ["C", "2i", 0.2315, 0.8272, 0.5493], ["C", "2i", 0.2931, 0.208, 0.404], ["C", "2i", 0.3029, 0.6483, 0.1848], ["C", "2i", 0.3166, 0.1494, 0.9408], ["C", "2i", 0.4683, 0.3462, 0.3112], ["N", "2i", 0.0311, 0.7694, 0.2377], ["N", "2i", 0.0784, 0.7856, 0.6881], ["N", "2i", 0.1567, 0.8984, 0.6274], ["N", "2i", 0.1646, 0.0887, 0.0767], ["N", "2i", 0.1723, 0.5684, 0.1565], ["N", "2i", 0.2055, 0.6739, 0.5561], ["N", "2i", 0.2234, 0.7704, 0.2335], ["N", "2i", 0.239, 0.2094, 0.0217], ["N", "2i", 0.2967, 0.9959, 0.9397], ["N", "2i", 0.3546, 0.3504, 0.394], ["N", "2i", 0.3633, 0.1212, 0.3317], ["N", "2i", 0.4778, 0.2104, 0.2719], ["H", "2i", 0.0661, 0.5436, 0.6731], ["H", "2i", 0.1299, 0.3868, 0.8175], ["H", "2i", 0.1587, 0.8495, 0.0479], ["H", "2i", 0.1975, 0.1703, 0.4633], ["H", "2i", 0.3097, 0.8824, 0.4888], ["H", "2i", 0.3861, 0.2153, 0.8824], ["H", "2i", 0.4532, 0.6149, 0.1691], ["H", "2i", 0.4531, 0.5603, 0.7184], ["Br", "2i", 0.2618, 0.5973, 0.9116], ["Br", "2i", 0.39, 0.2664, 0.6419]], "relaxed_in": "r²SCAN+rVV10", "starting_structure": "a measured one from the Crystallography Open Database"}, "ground_state": {"method": "r²SCAN+rVV10", "program": "our DFT code", "energy_above_hull_meV_per_atom": 212, "magnetic_order": "none"}, "notes_on_the_results": {"notes": ["What a shell has below the lowest energy that is counted, as in the 2s bands of N, O and F, is left out, so its count can be short. That limit may run through a band here, so the marks and centres of H 1s may depend on it.", "The remaining notes are on the crystal's structure and ground state.", "Its volume ends 6% smaller than in the measured structure from which it began."]}, "run_times": {"this_property": ["Our DFT code, r²SCAN+rVV10 single point with density of states (72 atoms, 36 k-points, 224-point k-mesh for the density of states): 8.3 min on 16 vCPUs (AMD EPYC)."]}}